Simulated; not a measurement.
{"formula": "Ca3Zn2Sn7", "space_group": "P2/m", "property": "plasma frequency and Fermi velocity", "method": {"name": "r²SCAN", "program": "The DFT code and BoltzTraP2 26.3.1", "known_error": "In our tests on 28 metals, its plasma frequencies missed the measured ones by 13% in the median and were mostly too high, most of all in the magnets Fe and FeSn, at 1.7 and 2.6 times the measured."}, "notes": ["The remaining notes are on the crystal's structure and ground state.", "r²SCAN puts grey tin, the reference for Sn, about 0.1 eV per atom too far below white tin, the metal (against the real difference in Mehl et al., arXiv:2010.07168). So a metal's formation energy can be about 0.1 eV too high for each Sn atom, as our fit to measured intermetallics also finds, with a wide scatter. That changes its energy above the hull only where elemental Sn is a competing phase."], "caution": "Some of these results are doubtful; see the notes after them.", "structure": {"cell": {"a": 4.838, "b": 4.576, "c": 14.489, "beta": 99.35}, "sites": [["Ca", "1a", 0, 0, 0], ["Ca", "2n", 0.3165, 0.5, 0.6317], ["Zn", "2m", 0.1289, 0, 0.2699], ["Sn", "1e", 0.5, 0.5, 0], ["Sn", "2m", 0.2253, 0, 0.4496], ["Sn", "2m", 0.4152, 0, 0.826], ["Sn", "2n", 0.0865, 0.5, 0.1673]], "relaxed_in": "r²SCAN", "starting_structure": "a calculated one from the Alexandria database"}, "values": {"plasma_frequency_eV": null, "rms_fermi_velocity_1e5_m_per_s": null, "resistivity_times_mean_free_path_1e-16_ohm_m2": null}, "ground_state": {"method": "r²SCAN", "program": "dft", "energy_above_hull_meV_per_atom": 121, "magnetic_order": "none"}, "notes_on_the_results": {"notes": ["The sums over the Fermi surface are at 300 K, without spin–orbit coupling. The plasma frequency is Drude's, unscreened. All electrons are taken to have one mean free path λ, which isn't calculated. Correlations that make electrons heavier are left out. The figures below failed a check, so they are only a guide, and aren't given as values.", "The plasma frequency is 5.06 eV along a, 3.65 along b and 2.28 normal to the ab plane, with a root mean square of 3.84. The root-mean-square velocity is 6.26 × 10⁵ m/s. On their own k-mesh, these sums have 0.38 states per eV and atom at the Fermi level.", "The resistivity times λ is 14.7 × 10⁻¹⁶ Ω m² along a, 24.3 along b and 50.6 normal to the ab plane, with a harmonic mean of 23.3.", "These figures aren't quite converged: between the two densest k-meshes that were used, the lowest, the middle and the highest plasma frequency differ by 0.03, 0.09 and 0.22 eV, and their root mean square by 3%.", "These figures fail our check of the slopes at some points, where the interpolated ones are about 7% too shallow."]}, "run_times": {"this_property": ["r²SCAN single point with band energies, 17 runs (12 atoms, 168 k-points): from 23 s (bands at 320 k-points) to 3.0 min (bands at 2,039 k-points) on 16 vCPUs, summing to 27 min.", "BoltzTraP2, band interpolation and Boltzmann transport, 4 runs (12 atoms, 8 bands): from 4 s (80 irreducible k-points) to 12 s (1,406 irreducible k-points) on 4 vCPUs (AMD EPYC), summing to 27 s.", "BoltzTraP2, band interpolation and Boltzmann transport, 2 runs (12 atoms, 8 bands): 39 s (4,078 irreducible k-points) and 5.4 min (11,759 irreducible k-points) on 32 vCPUs (AMD EPYC).", "Together these used 11 vCPU-hours."]}}